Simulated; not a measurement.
{"formula": "ZnAl4As4Se", "space_group": "R3m", "property": "relaxed structure and formation energy", "method": {"name": "r²SCAN", "program": "dft", "known_error": "On compounds other than oxides and halides in our tests, it missed measured formation enthalpies by 0.06 eV per atom and volumes by 1.6% on average. Its competing phases and elements may have used one too. Put on one zero, their energies agreed within 0.13 meV per atom in nine of ten, but about one magnetic run in fifty ended in another state."}, "notes": ["A learned potential took the relaxation's first steps, and DFT finished it. No distortion of lower symmetry was looked for, except any that an order of spins or orbitals brings, so the crystal may be unstable against one.", "The hull is built from a list of measured and predicted phases of these elements, in the same method. Most of those were relaxed by a learned potential and then loosely by DFT, which in a few left the potential's cell as it was.", "A label such as Al1 counts that element's sites, in the structure's order.", "Our list of phases has no other structure of this formula, so none was compared.", "The gap in r²SCAN is typically 20 to 30% too narrow, by our tests."], "structure": {"cell": {"a": 4.014, "c": 49.143}, "sites": [["Zn", "3a", 0, 0, 0], ["Al", "3a", 0, 0, 0.1986], ["Al", "3a", 0, 0, 0.3984], ["Al", "3a", 0, 0, 0.5984], ["Al", "3a", 0, 0, 0.7985], ["As", "3a", 0, 0, 0.0488], ["As", "3a", 0, 0, 0.2489], ["As", "3a", 0, 0, 0.4488], ["As", "3a", 0, 0, 0.8488], ["Se", "3a", 0, 0, 0.6476]], "relaxed_in": "r²SCAN", "before_relaxation": {"source": "a calculated one, made by putting other elements into a structure from the Materials Project or the Crystallography Open Database and relaxing it with the learned potential PET-OMat", "space_group": "R3m", "cell": {"a": 4.051, "c": 49.807}, "sites": [["Zn", "3a", 0, 0, 0], ["Al", "3a", 0, 0, 0.1984], ["Al", "3a", 0, 0, 0.3986], ["Al", "3a", 0, 0, 0.5984], ["Al", "3a", 0, 0, 0.7984], ["As", "3a", 0, 0, 0.0488], ["As", "3a", 0, 0, 0.2488], ["As", "3a", 0, 0, 0.4487], ["As", "3a", 0, 0, 0.8486], ["Se", "3a", 0, 0, 0.6474]]}}, "values": {"formation_energy_eV_per_atom": -0.668, "energy_above_hull_meV_per_atom": 4, "cohesive_energy_eV_per_atom": 3.65, "band_gap_eV": 1.84, "gap_is_direct": false, "least_direct_gap_eV": 2.14, "density_g_per_cm3": 4.01, "volume_Å3_per_atom": 22.86, "magnetic_order": "none", "dimensions_of_bonding": 3, "is_polar": true, "nearest_neighbours_Å": {"Zn–As": 2.4, "Al–Se": 2.42, "Al–As": 2.45}, "neighbours": {"Zn": "1 As at 2.40 Å and 3 Se at 2.50 Å [ZnAsSe₃ tetrahedron]", "Al1, Al2 and Al4": "4 As at 2.45 to 2.47 Å [AlAs₄ tetrahedron]", "Al3": "1 Se at 2.42 Å and 3 As at 2.45 Å [AlSeAs₃ tetrahedron]", "As1": "1 Zn at 2.40 Å and 3 Al at 2.45 Å", "As2, As3 and As4": "4 Al at 2.45 to 2.47 Å", "Se": "1 Al at 2.42 Å and 3 Zn at 2.50 Å"}, "shortest_distances_of_other_pairs_Å": {"Zn–Al": 3.95}, "lowest_mixture_of_other_formulas": [{"formula": "AlAs", "space_group": "F-43m", "share_of_atoms": 0.8, "formation_energy_eV_per_atom": -0.626, "structure_is_from": "the Materials Project"}, {"formula": "ZnSe", "space_group": "F-43m", "share_of_atoms": 0.2, "formation_energy_eV_per_atom": -0.851, "structure_is_from": "the Materials Project"}], "energy_above_that_mixture_meV_per_atom": 4}, "notes_on_the_results": {"notes": ["Through its 1 As and 3 Se, Zn shares corners with 6 Zn (Zn–Se–Zn 107°) and 6 Al. Through their 4 As, Al1 and Al4 each share corners with 12 Al (Al–As–Al 109 to 110°). Through its 4 As, Al2 shares corners with 3 Zn and 9 Al (Al–As–Al 109 to 110°). Through its 3 As and 1 Se, Al3 shares corners with 3 Zn and 9 Al (Al–As–Al 109 to 110°).", "The formation energy is relative to hcp Zn, fcc Al, black As (not its usual form) and trigonal Se.", "No moments survive from a start with parallel spins.", "The band gap is indirect, from Γ to the zone-boundary point k = (0, 0.5, 1). The least direct gap lies at Γ. Here k is in the reciprocal axes of the conventional cell."]}, "run_times": {"relaxation_and_ground_state": ["The learned potential PET-MAD, first guess at the structure, which DFT may not use (10 atoms): 9 s on 4 vCPUs (AMD EPYC).", "r²SCAN single point, 2 runs (10 atoms): 13 s (49 k-points, spin-polarised) and 18 s (196 k-points) on 4 vCPUs (Intel Xeon 6975P-C).", "r²SCAN relaxation (10 atoms, 49 k-points, 4 steps): 7 s on 4 vCPUs (AMD EPYC 9R45).", "r²SCAN single point with band energies, 2 runs (10 atoms, 49 k-points): 7 s (bands at 8 k-points) and 16 s (bands at 28 k-points) on 4 vCPUs.", "Together these used 4.7 vCPU-minutes."]}}